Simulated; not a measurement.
{"formula": "CuFeS2", "space_group": "I-42d", "property": "sound speeds, the Debye temperature, and rough estimates of the thermal conductivity", "method": {"name": "Christoffel's equation for sound, starting from the crystal as relaxed in optB86b-vdW", "program": "VASP 6.6.1", "run_in": "optB86b-vdW", "by_quantity": ["Debye temperature, longitudinal speed of sound, transverse speed of sound: optB86b-vdW, from the elastic constants"], "in_general": "The elastic constants, from strained cells in the ground state's own method, give the speeds and the Debye temperature. Cahill's model gives the conductivity of a glass, and Slack's formula a rough one for the crystal, with no scattering calculated and the anharmonicity guessed from Poisson's ratio. In our test on 51 measured crystals, with r²SCAN's elastic constants, Slack's was typically off by a factor of 2.6, either way. The ground state's own program gives the stresses. Our own scripts fit the elastic constants to them, and apply the published formulas.", "caveats": ["The ground state's runs didn't search the filling of the open d or f shell, so a state of lower energy, perhaps with a gap, may have been missed."]}, "values": {"longitudinal_sound_speed_of_a_polycrystal_in_km/s": 4.96, "shear_sound_speed_of_a_polycrystal_in_km/s": 2.21, "Debye_mean_of_the_sound_speeds_in_km/s": 2.48, "highest_sound_speed_in_any_direction_in_km/s": 5.13, "lowest_sound_speed_in_any_direction_in_km/s": 1.85, "acoustic_impedance_of_a_polycrystal_in_MRayl": 21.5, "Debye_temperature_from_the_elastic_constants_in_K": 284, "least_lattice_thermal_conductivity_at_300_K_by_Cahill's_model_in_W/(m_K)": 0.71, "lattice_thermal_conductivity_at_300_K_by_Slack's_formula_in_W/(m_K)": null}, "structure": {"cell": {"a": 5.223, "c": 10.296}, "sites": [["Cu", "4a", 0, 0, 0], ["Fe", "4b", 0, 0, 0.5], ["S", "8d", 0.2601, 0.25, 0.125]], "relaxed_in": "optB86b-vdW", "starting_structure": "a measured one from the Crystallography Open Database"}, "notes_on_the_results": {"notes": ["Sound, from the elastic constants by VASP's optB86b-vdW: in a polycrystal 4.96 km/s lengthwise and 2.21 in shear, from a bulk modulus of 78.5 GPa, a shear modulus of 21.2 GPa and a density of 4.34 g/cm³. Its acoustic impedance is 21.5 MRayl.", "The three waves' speeds in km/s are 4.77, 2.49 and 2.49 along a; 4.73, 2.49 and 2.49 along c. Over all directions they range from 1.85 to 5.13.", "Debye temperature: 284 K, from a mean speed of 2.48 km/s, which is over the single crystal's directions and weights the slowest waves most.", "Cahill's model gives 0.71 W/(m K) at 300 K for the conductivity that its lattice would have as a glass, which is roughly the least that it could have.", "In optB86b-vdW it is a metal, whose electrons carry and scatter heat, so Slack's estimate is left out."]}, "run_times": {"this_calculation": ["The learned potential PET-OMat, finite-difference Hessian to precondition DFT's relaxation, 5 runs (8 atoms): 8 to 11 s each on 4 vCPUs (Intel Xeon), summing to 48 s.", "VASP, optB86b-vdW relaxation in a fixed cell for the elastic constants, 5 runs (8 atoms, 13×13×13 k-mesh, spin-polarised): from 21 min (3 steps) to 1.9 h (4 steps) on 16 vCPUs, summing to 5.6 h.", "Together these used 90 vCPU-hours."]}}